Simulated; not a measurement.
{"formula": "P", "space_group": "Pmna", "property": "electric field gradients and quadrupole couplings", "method": {"name": "r²SCAN+rVV10", "program": "dft", "known_error": "In our tests on 74 crystals, 83 quadrupole couplings of various elements lay typically 10% from the measured ones, and within 25% four times in five, though small ones can be far off."}, "notes": ["The gradients are for atoms at rest. Vzz is the tensor's principal value of largest size."], "caution": "The crystal's structure or ground state is in some doubt; see the notes after the results.", "structure": {"cell": {"a": 3.294, "b": 5.676, "c": 4.47}, "sites": [["P", "4h", 0, 0.1871, 0.0852]], "relaxed_in": "r²SCAN+rVV10", "starting_structure": "a calculated one from the Alexandria database"}, "values": {"sites": {"P": {"Vzz_1e21_V_per_m2": -8.02, "asymmetry": 0.08, "Vzz_axis": "at 65° to its shortest bond (to P)"}}}, "ground_state": {"method": "r²SCAN+rVV10", "program": "dft", "energy_above_hull_meV_per_atom": 29, "magnetic_order": "none"}, "notes_on_the_results": {"notes": ["Among the atoms of P, Vzz lies along 2 different directions.", "By Löwdin's projections, P's p orbital along the axis of Vzz holds 1.36 electrons, and the two across it 0.97 each on average. These counts move charge from anions to cations, so they compare only between sites with like neighbours, and to about 0.03 electron. In our tests such counts followed large changes of a gradient, but not always those of about 10%.", "The remaining notes are on the crystal's structure and ground state.", "The crystal lies 29 meV per atom above another structure of this formula, in space group P2/c.", "The ground state's bands, in r²SCAN+rVV10, touch or overlap only slightly, and that functional can close a real gap."]}, "run_times": {"this_property": ["r²SCAN+rVV10 single point with electric field gradients (4 atoms, 450 k-points): 6 s on 4 vCPUs (AMD EPYC).", "r²SCAN+rVV10 single point (4 atoms, 450 k-points): 7 s on 4 vCPUs (AMD EPYC).", "Together these used 52 vCPU-seconds."]}}